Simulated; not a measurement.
{"solid": "Ru2Al3", "about": "A crystal that was tested as a rival to conductors in their atomic layer deposition. It may be unstable, or no solid at these temperatures. It was relaxed from a database's structure, with no shaking. No other forms were searched, so this needn't be the lowest or the usual one.", "method": "Plane-wave PAW DFT, with no Hubbard U or spin–orbit coupling. rev-vdW-DF2 made the structures, and the other functionals are single points on those. Each energy had a search for lower electronic states, and is extrapolated to no smearing. optB88-vdW is close kin to rev-vdW-DF2, so their agreement shows little, and RPBE has no dispersion, which leaves layered and molecular crystals strained or unbound. Every functional's thermal terms come from rev-vdW-DF2's harmonic phonons (by phonopy), at a fixed volume, with no electronic, magnetic or configurational entropy. Melting, sublimation and other changes of phase are ignored.", "lab_check": "Against 26 measured enthalpies of formation of silicides and aluminides, the mean absolute error was 0.032 eV an atom (5.9% of the mean size) in rev-vdW-DF2, 0.046 (8.6%) in r²SCAN+rVV10, 0.049 (9.1%) in optB88-vdW and 0.026 (4.8%) in RPBE. In rev-vdW-DF2, 226 differences between them of over 0.1 eV an atom (0.29 on average) were 15% off, and 100% had the right sign. So rev-vdW-DF2 met our pass mark (0.07 eV an atom and 15%, with differences under 50% off and 85% right in sign). Other solids weren't checked.", "formation_in_eV_an_atom": {"from": "solid Ru and solid Al", "static_energy": {"rev-vdW-DF2": -0.671, "r²SCAN+rVV10": -0.755, "optB88-vdW": -0.689, "RPBE": -0.674}, "agreement_on_that": "The methods agree on the sign, and range over 0.08 eV an atom, or 12% of their mean.", "enthalpy_at_298_K": {"rev-vdW-DF2": -0.667, "r²SCAN+rVV10": -0.751, "optB88-vdW": -0.685, "RPBE": -0.67}, "free_energy_at_200_°C": {"rev-vdW-DF2": -0.648, "r²SCAN+rVV10": -0.731, "optB88-vdW": -0.665, "RPBE": -0.65}, "free_energy_at_300_°C": {"rev-vdW-DF2": -0.643, "r²SCAN+rVV10": -0.727, "optB88-vdW": -0.661, "RPBE": -0.646}, "free_energy_at_400_°C": {"rev-vdW-DF2": -0.638, "r²SCAN+rVV10": -0.722, "optB88-vdW": -0.656, "RPBE": -0.641}}, "in_rev-vdW-DF2": {"space_group": "I4/mmm (139)", "volume_in_Å³_an_atom": 13.68, "shortest_distances_in_Å": {"Al–Al": 2.712, "Al–Ru": 2.522, "Ru–Ru": 3.032}, "structure": {"cell": {"a_Å": 3.091, "b_Å": 3.091, "c_Å": 7.482, "alpha": 101.921, "beta": 78.079, "gamma": 90.0}, "fractional_positions": "Al 0.0000 0.0000 0.0000; Al 0.8061 0.1939 0.3878; Al 0.1939 0.8061 0.6122; Ru 0.6059 0.3941 0.7881; Ru 0.3941 0.6059 0.2119"}, "phonons": {"atoms_in_the_supercell": 40, "highest_in_cm⁻¹_with_no_LO–TO_splitting": 411, "zero_point_energy_in_eV_an_atom": 0.046, "entropy_at_298_K_in_J/K_a_mole_of_formula_units": 119.9}}, "run_times": ["rev-vdW-DF2 relaxation of a crystal (5 atoms): 9 s on 16 vCPUs (AMD EPYC).", "rev-vdW-DF2 single point, with a search for lower electronic states (5 atoms): 14 s on 16 vCPUs (AMD EPYC).", "r²SCAN+rVV10 single point, with a search for lower electronic states (5 atoms): 24 s on 16 vCPUs (AMD EPYC).", "optB88-vdW single point, with a search for lower electronic states (5 atoms): 12 s on 16 vCPUs (AMD EPYC).", "RPBE single point, with a search for lower electronic states (5 atoms): 14 s on 16 vCPUs (AMD EPYC).", "rev-vdW-DF2 forces for phonopy's finite displacements, in the DFT code (40 atoms): 51 s on 16 vCPUs (AMD EPYC)."]}